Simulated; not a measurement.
{"formula": "C10H12BrNO3S", "space_group": "P2_1", "property": "relaxed structure and formation energy", "method": {"name": "r²SCAN+rVV10", "program": "dft", "known_error": "On molecular and organic crystals with hydrogen in our tests, none with a Hubbard U, it put 14 formation energies 0.1 eV per atom below their measured enthalpies, and made volumes 5% too small, on average. Its competing phases and elements may have used any of our builds. Put on one zero, their energies agreed within 0.13 meV per atom in nine of ten, but about one magnetic run in fifty ended in another state."}, "notes": ["The hull is built from a list of measured and predicted phases of these elements, in the same method. Most of those were relaxed by a learned potential and then loosely by DFT, which in a few left the potential's cell as it was.", "The formation energy leaves out zero-point energy, which matters with so much hydrogen.", "The cohesive energy is relative to free atoms, and not to free molecules.", "An organic compound can lie far above the hull and still keep, since its bonds change only over high barriers.", "The groups are judged by their atoms' distances, and leave out bonds to metals.", "A label such as C1 counts that element's sites, in the structure's order.", "The formation energy is relative to graphite, H₂ molecules, O₂ molecules, N₂ molecules, orthorhombic S₈ and solid Br₂.", "Our list of phases has no other structure of this formula, so none was compared.", "In a crystal of molecules, the gap in r²SCAN+rVV10 was typically 35 to 45% narrower than by G₀W₀ in our tests."], "structure": {"cell": {"a": 6.144, "b": 8.1, "c": 11.365, "beta": 94.37}, "sites": [["C", "2a", 0.0233, 0, 0.0285], ["C", "2a", 0.0319, 0.2207, 0.3025], ["C", "2a", 0.081, 0.3423, 0.4026], ["C", "2a", 0.1225, 0.0113, 0.9228], ["C", "2a", 0.1308, 0.9182, 0.1241], ["C", "2a", 0.3285, 0.9421, 0.9158], ["C", "2a", 0.3378, 0.8513, 0.1163], ["C", "2a", 0.3354, 0.053, 0.3852], ["C", "2a", 0.3702, 0.1802, 0.4827], ["C", "2a", 0.4376, 0.8628, 0.0113], ["H", "2a", -0.0169, 0.3112, 0.4763], ["H", "2a", 0.0397, 0.0714, 0.8468], ["H", "2a", 0.043, 0.4677, 0.3729], ["H", "2a", 0.143, 0.7174, 0.7211], ["H", "2a", 0.1376, 0.5522, 0.9641], ["H", "2a", 0.1175, 0.2575, 0.2252], ["H", "2a", 0.2766, 0.1466, 0.5576], ["H", "2a", 0.3783, 0.9311, 0.4196], ["H", "2a", 0.4205, 0.7896, 0.1913], ["H", "2a", 0.4388, 0.0816, 0.3133], ["H", "2a", 0.4019, 0.3101, 0.9958], ["H", "2a", 0.4566, 0.6851, 0.4876], ["O", "2a", 0.0943, 0.7525, 0.3165], ["O", "2a", 0.2202, 0.4249, 0.7628], ["O", "2a", 0.3067, 0.3409, 0.4423], ["N", "2a", 0.103, 0.0557, 0.3429], ["S", "2a", 0.0111, 0.9014, 0.2601], ["Br", "2a", 0.466, 0.9502, 0.772]], "relaxed_in": "r²SCAN+rVV10", "before_relaxation": {"source": "a measured one from the Crystallography Open Database", "space_group": "P2_1", "cell": {"a": 6.281, "b": 8.242, "c": 11.701, "beta": 95.04}, "sites": [["C", "2a", 0.0275, 0, 0.035], ["C", "2a", 0.0491, 0.2187, 0.3077], ["C", "2a", 0.1086, 0.3353, 0.4056], ["C", "2a", 0.1188, 0.0115, 0.9292], ["C", "2a", 0.1332, 0.9201, 0.1253], ["C", "2a", 0.3188, 0.9405, 0.9231], ["C", "2a", 0.3342, 0.8517, 0.1174], ["C", "2a", 0.3465, 0.0477, 0.379], ["C", "2a", 0.392, 0.1695, 0.4764], ["C", "2a", 0.4267, 0.8627, 0.015], ["H", "2a", 0.0288, 0.3078, 0.4702], ["H", "2a", 0.0485, 0.064, 0.8664], ["H", "2a", 0.0693, 0.4447, 0.3815], ["H", "2a", 0.1042, 0.7206, 0.7115], ["H", "2a", 0.1049, 0.547, 0.9568], ["H", "2a", 0.1183, 0.2513, 0.2405], ["H", "2a", 0.3147, 0.1383, 0.541], ["H", "2a", 0.3864, 0.9394, 0.4052], ["H", "2a", 0.4049, 0.7994, 0.1802], ["H", "2a", 0.4289, 0.075, 0.3154], ["H", "2a", 0.4391, 0.3179, 0.9919], ["H", "2a", 0.4562, 0.6681, 0.4986], ["O", "2a", 0.0941, 0.7571, 0.3143], ["O", "2a", 0.2069, 0.4311, 0.7626], ["O", "2a", 0.3307, 0.33, 0.4404], ["N", "2a", 0.1174, 0.0535, 0.3422], ["S", "2a", 0.0184, 0.9056, 0.2595], ["Br", "2a", 0.4491, 0.9492, 0.7805]]}}, "values": {"formation_energy_eV_per_atom": -0.213, "energy_above_hull_meV_per_atom": 282, "cohesive_energy_eV_per_atom": 4.61, "band_gap_eV": 3.65, "gap_is_direct": false, "least_direct_gap_eV": 3.67, "density_g_per_cm3": 1.8, "volume_Å3_per_atom": 10.07, "magnetic_order": "none", "covalent_groups_of_non_metals_per_formula_unit": {"C10H12BrNO3S": 1}, "dimensions_of_bonding": 0, "is_polar": true, "nearest_neighbours_Å": {"C–H": 1.08, "C–C": 1.39, "C–O": 1.42, "O–S": 1.44, "C–N": 1.47, "C–Br": 1.9}, "neighbours": {"C1, C4, C7 and C10": "1 H at 1.08 Å and 2 C at 1.39 Å (C–C–C 119 to 120°)", "C2 and C8": "2 H at 1.09 to 1.10 Å (109° apart), 1 N at 1.47 Å and 1 C at 1.52 Å (N–C–C 108 to 109°)", "C3 and C9": "2 H at 1.09 to 1.10 Å (109° apart), 1 O at 1.42 to 1.43 Å and 1 C at 1.52 Å (O–C–C 111°)", "C5": "2 C at 1.39 Å (121° apart) and 1 S at 1.77 Å", "C6": "2 C at 1.39 Å (122° apart) and 1 Br at 1.90 Å", "H1, H2, H3, H4, H5, H6, H7, H8, H9, H10, H11 and H12": "1 C at 1.08 to 1.10 Å", "O1 and O2": "1 S at 1.44 Å", "O3": "2 C at 1.42 and 1.43 Å (110° apart)", "N": "2 C at 1.47 Å (112° apart) and 1 S at 1.64 Å", "S": "2 O at 1.44 Å (120° apart), 1 N at 1.64 Å and 1 C at 1.77 Å", "Br": "1 C at 1.90 Å"}, "lowest_mixture_of_other_formulas": [{"formula": "C", "share_of_atoms": 0.339}, {"formula": "H2O", "space_group": "R-3", "share_of_atoms": 0.321, "formation_energy_eV_per_atom": -1.067, "structure_is_from": "the Materials Project"}, {"formula": "NH4Br", "space_group": "P-43m", "share_of_atoms": 0.214, "formation_energy_eV_per_atom": -0.6, "structure_is_from": "the Materials Project"}, {"formula": "CH4", "space_group": "I-43m", "share_of_atoms": 0.089, "formation_energy_eV_per_atom": -0.258, "structure_is_from": "the Materials Project"}, {"formula": "S", "share_of_atoms": 0.036}], "energy_above_that_mixture_meV_per_atom": 282}, "measured": ["Measured at 210 K: a = 6.281 Å, b = 8.242 Å, c = 11.701 Å and β = 95.04° (Journal of Organic Chemistry, 2009; COD 4024619). The relaxed volume is 6.5% smaller. In the measured cell, the relaxed fractional coordinates put every atom but H within 0.18 Å of its measured place, and every H within 0.33 Å. A measured place of H is often rough, above all where it was found with X-rays, which hardly see H and put it too near the atom that it is bonded to."], "notes_on_the_results": {"notes": ["DFT reaches this structure both by itself and after a learned potential has taken the relaxation's first steps. No distortion of lower symmetry was looked for, except any that an order of spins or orbitals brings, so the crystal may be unstable against one.", "Its volume ends 7% smaller than in the measured structure from which it began. The calculation leaves out thermal and zero-point expansion.", "The strongest bonds, judged by their lengths, form separate C₁₀H₁₂O₃NSBr groups, and the shortest contact between those is H–H at 2.18 Å. Between atoms other than H it is C–O at 3.01 Å.", "No moments survive from a start with parallel spins.", "The band gap is indirect, from the zone-boundary point k = (0.5, 0, 0) to the zone-boundary point k = (0, 0, 0.5). The least direct gap lies at the zone-boundary point k = (0, 0, 0.5). Here k is in the reciprocal axes of the conventional cell."]}, "run_times": {"relaxation_and_ground_state": ["The learned potential PET-MAD, first guess at the structure, which DFT may not use (56 atoms): 29 s on 4 vCPUs (AMD EPYC).", "r²SCAN+rVV10 single point, 2 runs (56 atoms, 16 k-points, spin-polarised): 18 to 21 s each on 16 vCPUs (AMD EPYC).", "r²SCAN+rVV10 relaxation, 4 runs (56 atoms): from 25 s (12 k-points, 11 steps) to 47 s (16 k-points, 12 steps) on 16 vCPUs (AMD EPYC), summing to 2.4 min.", "r²SCAN+rVV10 single point with band energies, 2 runs (56 atoms, 16 k-points): 23 s (bands at 33 k-points) and 37 s (bands at 55 k-points) on 16 vCPUs (AMD EPYC).", "Together these used 66 vCPU-minutes."]}}